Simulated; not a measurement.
{"fragment": "ScCl", "formula": "ScCl", "face": "ScSi(010)", "about": "Part of a network of reactions for the thermal atomic layer deposition of ScSi on itself. The slab was cut from the crystal at rev-vdW-DF2's lattice (a = 3.975, b = 9.870, c = 3.658 Å), and is 7.6 Å thick, with its lowest 50% of atoms held and Sc and Si outermost. In rev-vdW-DF2 it had the lowest surface energy of 26 endings of 9 low-index faces that aren't polar, each in its smallest cell, at chemical potentials midway between those of the film's equilibria with its two neighbouring solids. In rev-vdW-DF2's tests of this slab with Cl, CO and an adatom, a finer k-mesh than the energies' moved an energy of adsorption by up to 0.01 eV (0.6%), a wider cell (where the site was the same) by 0.007 eV (0.3%), and more held layers by 0.02 eV (1.1%), where the percentages are of those energies' mean size. Its low work function can bring the program's warning of density in the vacuum, but 7.5 Å more vacuum moved the energies of HN(CH₃)₂, CH₃ and Br by at most 0.001 eV (0.1% of their binding).", "method": "Plane-wave PAW DFT. rev-vdW-DF2 made the structures and vibrations, from starts that learned potentials proposed, and r²SCAN+rVV10, optB88-vdW and RPBE are single points on those structures. optB88-vdW is close kin to rev-vdW-DF2, so their agreement shows little, and RPBE has no dispersion, so it binds large fragments too weakly. A star marks what is adsorbed. Each fragment is alone in its cell on a clean face, where a film that grows is crowded and rough. Energies are electronic, with no zero-point energy unless they say so. The slab is Sc32Si32, with its lowest 32 atoms held, in a cell of 1.16 nm² by 22.5 Å, with a dipole correction. Its k-mesh is 2×2 shifted for structures and 3×3 for energies, which are extrapolated from a Gaussian smearing of 0.2 eV. Each energy had a search for lower electronic states. rev-vdW-DF2's also tested for a magnet, and the other methods have spin only where it found one. Free molecules and solids were relaxed in rev-vdW-DF2 too, in cells and meshes of their own, and each method has one cutoff for them and the slab. Atoms count as bonded within 1.22 times the sum of their covalent radii plus 0.1 Å, and hollows of different stacking aren't told apart. Wavenumbers are with the slab held still, so by the reduced mass the stretch of a bond to one of its atoms is too low, by up to about half where that atom is much the lighter.", "search": "The learned potential PET-MAD relaxed 40 starts, which were made by docking it at random sites. It then tried 16 changes to the lowest. Another learned potential relaxed 48 more starts. DFT relaxed 2 of the proposed structures.", "known_errors": ["Against 9 binding energies of H, O and small molecules on Ru, Rh and Ir, derived from measurements, the mean absolute error was 0.33 eV (29% of the mean size) in rev-vdW-DF2, 0.49 (43%) in r²SCAN+rVV10, 0.33 (29%) in optB88-vdW and 0.29 (25%) in RPBE. In rev-vdW-DF2, all of them were too strong. RPBE's error is mostly that of NH₃ and two alkanes, which it binds too weakly or not at all. In rev-vdW-DF2, 7 differences between them of over 0.2 eV (0.61 on average) were 25% off, and 100% had the right sign. So rev-vdW-DF2 missed our pass mark (0.2 eV and 25%, with differences under 50% off and 85% right in sign). Trends between faces are barely tested. No measured case had a halogen, a precursor or a large ligand, or was on Mo or a compound.", "In all 26 whole reactions that were checked against tabulated enthalpies (of metal halides, carbonyls and RuO₄), all four methods put the way from the gaseous precursor to the film too far uphill, by a mean 1.6 to 1.9 eV a molecule (47% to 57% of the mean size). Their spread doesn't show this error, and how it's shared among the steps is unknown.", "A random 75 early fragments were searched again, about three times as hard and from another seed. In rev-vdW-DF2 that found a state over 0.1 eV lower (3% of a mean formation energy) in 6 of them, by at most 0.8 eV. The larger ones among them had had about 50 to 65 starts on PET-MAD, where later ones have 112."], "formation_energy_eV": {"reaction": "Sc(solid) + HCl(g) → ScCl* + 0.5 H2(g)", "rev-vdW-DF2": -1.76, "r²SCAN+rVV10": -1.98, "optB88-vdW": -1.89, "RPBE": -1.45, "range": "0.53 eV, 30% of their mean size (0.22 eV without RPBE)", "signs": "agree"}, "in_rev-vdW-DF2": {"bonded": "Sc to 4 Sc and 1 Si; Cl to 1 Sc", "bonds_to_the_slab_Å": {"Sc1–Si(s)": [2.58], "Sc1–Sc(s)": [3.3, 3.33, 3.36, 3.39], "Cl2–Sc(s)": [2.57]}, "own_bonds_Å": {"Sc1–Cl2": 2.45}, "bader_charge_e": -0.11, "bader_charges_e": {"Sc1": 0.67, "Cl2": -0.78}, "work_function_eV": {"clean": 2.93, "with_it": 3.33}, "d_band_centre_of_the_bonded_atoms_when_clean_eV": 1.38, "moment_of_the_cell_μB": 0.73, "largest_move_of_a_slab_atom_Å": 0.12, "wavenumbers_cm-1": "56 64 81 165 202 288", "poses_and_their_eV_above_it_on_the_structures_mesh": [["Sc to 4 Sc and 1 Si; Cl to 1 Sc", 0.0], ["Sc to 4 Sc and 1 Si; Cl to 2 Sc", 0.12]], "structure_Å": "Sc1 0.00 0.00 2.09; Cl2 0.06 -2.38 2.67; Si(s) -0.06 -0.01 -0.49; Sc(s) -0.30 2.66 0.06; Sc(s) -2.72 0.04 0.07; Sc(s) 0.15 -2.67 0.12; Sc(s) 2.60 0.03 0.06"}, "run_times": ["a search for a fragment's poses with the learned potential PET-MAD (66 atoms): 143 s on 16 vCPUs (Intel Xeon).", "relaxations with a learned potential, and not DFT (66 atoms): 2 s on one shared H100.", "rev-vdW-DF2 relaxation of a slab, 3 runs (64 to 66 atoms): 66 to 165 s each on 16 vCPUs (AMD EPYC, Intel Xeon).", "rev-vdW-DF2 single point on a slab, with a search for lower electronic states, 3 runs (64 to 66 atoms): 38 to 375 s each on 16 vCPUs (AMD EPYC, Intel Xeon).", "r²SCAN+rVV10 single point on a slab, with a search for lower electronic states, 2 runs (64 to 66 atoms): 267 to 370 s each on 16 vCPUs (AMD EPYC, Intel Xeon).", "optB88-vdW single point on a slab, with a search for lower electronic states, 2 runs (64 to 66 atoms): 47 to 374 s each on 16 vCPUs (AMD EPYC).", "RPBE single point on a slab, with a search for lower electronic states, 2 runs (64 to 66 atoms): 60 to 414 s each on 16 vCPUs (Intel Xeon).", "rev-vdW-DF2 force constants of an adsorbate by finite differences in the DFT code (66 atoms): 366 s on 16 vCPUs (AMD EPYC)."]}